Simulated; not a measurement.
{"formula": "TiO2", "space_group": "P4_2/mnm", "property": "point defect", "of": {"defect": "In on Ti's site"}, "method": {"name": "HSE06 supercell at one k-point, with the atoms relaxed from where r²SCAN left them after a search in PBEsol, and corrected for its size, with r²SCAN's changes of energy in a larger supercell of 192 atoms", "program": "VASP 6.6.1, with our DFT code for the band gap and the permittivities, and pydefect 0.10.1 for the correction", "known_error": "Only two deep acceptors' levels were checked, which were 0.06 and 0.13 eV deeper than measured; it binds localised holes less deeply than our study in r²SCAN, by up to 2 eV in the widest gaps; those tests had no larger supercell and no relaxation in the hybrid. This method failed a later check on impurities of many sorts, though it would have passed without the cases in Ge. It missed 11 of 52 measured levels, and we allowed at most a fifth. With each missed one put at a band edge, it was off by 17% of the gap on average, and a guess of mid-gap by 24%. That leaves out 54 more, which it hadn't settled or hadn't been run for. Of the 33 in hosts other than Ge it missed 2, and was off by 9%, against that guess's 24%."}, "notes": ["Charges from +1 to −1 were calculated, in a supercell of 78 atoms whose images lie 9.7 Å apart. There, at one mean-value k-point, away from Γ, VASP relaxed 14 defect structures with PBEsol, and then, with r²SCAN, the best at each charge that the defect held. A relaxation stops, often at its first step in the second functional, once it is predicted to gain under 4 meV more in the first or 8 meV in the second, and that gain is counted. One that runs out of steps may have up to 50 meV left. The size correction (after Kumagai and Oba) uses a static permittivity of over 200.", "This In has no valence electron left to give once the defect's charge is −1, so at +1 the further holes are on the host's atoms. Only the nearest neighbours are listed, so longer bonds may be left out.", "The remaining notes are on the crystal's structure and ground state.", "A real form can lie above another if it is made at high pressure or temperature. DFT can also misrank two forms, as r²SCAN puts rutile above anatase, and hcp Co above bcc.", "The gap in r²SCAN is typically 20 to 30% too narrow, by our tests."], "caution": "Some of these results are doubtful; see the notes after them.", "values": {"host_band_gap_eV": 3.4, "stable_charges": [1, 0, -1], "further_charges_may_be_stable": true, "transition_levels": [{"charges": "+1/0", "above_valence_band_eV": 0.0, "below_conduction_band_eV": 3.4}, {"charges": "0/-1", "above_valence_band_eV": 0.26, "below_conduction_band_eV": 3.14}], "capture_of_a_carrier": {"charge_before": 0, "captures": "electron", "zero_phonon_line_eV": 3.14, "relaxation_energy_eV": 1.24, "mean_phonon_energy_meV": 57, "huang_rhys_factor": 21.7, "classical_barrier_to_nonradiative_capture_eV": 0.72, "emission_peak_if_radiative_eV": 1.9, "emission_width_at_300_K_eV": 0.7}}, "structure": {"cell": {"a": 4.597, "c": 2.954}, "sites": [["Ti", "2a", 0, 0, 0], ["O", "4f", 0.3046, 0.3046, 0]], "relaxed_in": "r²SCAN", "starting_structure": "a measured one from the Crystallography Open Database"}, "ground_state": {"method": "r²SCAN", "program": "our DFT code", "energy_above_hull_meV_per_atom": 14, "magnetic_order": "none"}, "notes_on_the_results": {"notes": ["VASP then relaxed the perfect cell and three of the defect's structures in HSE06, on the same lattice. The perfect cell's atoms moved by up to 0.01 Å, which gained 0.03 eV, and the defect's structures were given the same moves beforehand. The valence-band top is the perfect cell's highest level, moved by r²SCAN's step from its k-point to the true top. The gap of 3.40 eV is HSE06's by our DFT code on r²SCAN's structure, plus the 0.02 eV by which relaxing widened it at the cell's k-point.", "With r²SCAN, VASP also relaxed the states that are stable or nearly so in a larger supercell, of 192 atoms whose images lie 13.0 Å apart, and corrected them likewise. That changed their energies by +0.06 eV at +1, −0.01 eV at 0 and +0.01 eV at −1. HSE06 wasn't run in that cell, and its energies at those charges are given the same changes.", "As the Fermi level rises through the gap, the defect's charge goes from +1 to 0, then −1. (+1/0) lies 0.00 eV above the valence-band top and 3.40 eV below the conduction-band bottom. (0/−1) lies 0.26 eV above the valence-band top and 3.14 eV below the conduction-band bottom.", "Counting from the valence-band top, the study from r²SCAN's energies, in HSE06's gap of 3.38 eV on r²SCAN's structure, has (0/−1) at 0.06 eV. That study's energy at a charge of 0 isn't plain r²SCAN's, whose self-interaction tends to spread a carrier. The trapped hole's energy is taken from its orbital, as calculated in the same structure without that carrier.", "At a charge of −1, it has 6 O at 2.10 to 2.13 Å, where Ti had 6 O at 1.94 to 1.99 Å. At a charge of 0, with one unpaired electron and 71% of the atoms' spin on one O, it has 6 O at 2.09 to 2.18 Å, where Ti had 6 O at 1.94 to 1.99 Å. At a charge of +1, it has 6 O at 2.01 to 2.25 Å, where Ti had 6 O at 1.94 to 1.99 Å, and lies 0.3 Å off the site, and one O atom has moved 1.0 Å off its site, and two O have formed a bond of 1.47 Å.", "The defect's own relaxation in HSE06 gained 0.06 eV at +1, 0.07 eV at 0 and 0.02 eV at −1.", "At a charge of 0 the defect can capture an electron from the conduction-band bottom, which frees 3.14 eV. The atoms then move, by 2.5 amu^½ Å in mass-weighted distance, and give 1.24 eV to phonons, so the emission peaks at 1.90 eV. Of that relaxation, 0.30 eV is the correction for the cell's size, mostly for the ions' polarisation beyond it. The motion and its forces are only those within the cell. By the forces that set off that motion, the phonons' mean energy is 57 meV, and so the Huang–Rhys factor is 22. That makes the band 0.63 eV wide at half its height in the cold, and 0.70 eV at 300 K. The two states' parabolas cross 0.72 eV up, which is the classical barrier to capture without light. Any error in HSE06's gap passes into these energies. Stiff modes rule the phonons' mean energy, so the Huang–Rhys factor is a lower bound. In our one test, HSE06 put the emission of C in GaN 0.6 eV too low.", "No starting structure put a second hole into the first one's distortion, so a state with two may lie lower than any here, which would deepen its level or add one.", "The level (+1/0) lies so near the valence-band top that the charge +1 may not be stable. In such a compound of Ti, HSE06's gap may be too wide as well as too narrow, and the levels' depths err with it.", "The functionals r²SCAN, HSE06 and DD-RSH-CAM agree that this defect can turn negative (an acceptor level), but not on whether it can also turn positive (a donor level): in r²SCAN it is stable at a charge of 0 and −1; in HSE06 and DD-RSH-CAM at +1, 0 and −1. A level counts here however deep it is, and needn't dope the crystal. Further charges may be stable in each. Of the levels that can be compared, (0/−1) differs most: r²SCAN, HSE06 and DD-RSH-CAM put it 2%, 8% and 21% of the way up their gaps, and differ by 19% of the gap. These results aren't independent: each hybrid starts from r²SCAN's structures and spins and tries no other charge, and r²SCAN takes HSE06's band edges.", "Across a series of dopants on Ti's site in this crystal, r²SCAN, HSE06 and DD-RSH-CAM mostly agree on the trend of the levels that all three give as values. Among 10 dopants, 41 pairs of those levels have the same charges and lie at least 5% of the gap apart in some functional, and all three put 37 of these pairs in the same order. That leaves out any level that one of them doesn't settle, on which they may agree less. On whether a dopant can turn positive, negative, both or neither anywhere in the gap, they agree for 12 of the 13 whose stable charges all three give.", "The remaining notes are on the crystal's structure and ground state.", "The crystal lies 14 meV per atom above another structure of this formula, a measured one (COD 7206075) in space group I4_1/amd."]}, "run_times": {"this_property": ["Our DFT code, r²SCAN single point (6 atoms, 144 k-points): 5 s on 4 vCPUs (AMD EPYC).", "Our DFT code, HSE06 single point with band energies (6 atoms, 200 k-points, bands at 3 k-points): 17 s on 16 vCPUs (AMD EPYC).", "Our DFT code, r²SCAN single point with band energies (6 atoms, 490 k-points, bands at 4 k-points): 9 s on 4 vCPUs (Intel Xeon).", "Our DFT code, r²SCAN DFPT Γ-point phonons, permittivity and Born charges with their ground state (6 atoms, 216 k-points, further k-points of its own for the field's response): 23 s on 4 vCPUs (AMD EPYC).", "Our DFT code, r²SCAN DFPT Γ-point phonons with their ground state (6 atoms, 882 k-points): 14 s on 16 vCPUs (AMD EPYC).", "pydefect, finite-size charge corrections, 26 runs: 1 to 4 s each on 4 vCPUs, summing to 61 s.", "Its runs, timed or not, include those on the perfect crystal, and the semilocal search for the defect's structures."]}}